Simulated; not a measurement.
{"formula": "Sr3Pt7Cu2", "space_group": "R-3m", "property": "plasma frequency and Fermi velocity", "method": {"name": "r²SCAN", "program": "The DFT code and BoltzTraP2 26.3.1", "known_error": "In our tests on 28 metals, its plasma frequencies missed the measured ones by 13% in the median and were mostly too high, most of all in the magnets Fe and FeSn, at 1.7 and 2.6 times the measured."}, "notes": ["BoltzTraP2 interpolated the bands from 290 irreducible k-points. The sums over the Fermi surface are at 300 K, without spin–orbit coupling. The plasma frequency is Drude's, unscreened. All electrons are taken to have one mean free path λ, which isn't calculated. Correlations that make electrons heavier are left out."], "values": {"plasma_frequency_eV": 3.19, "rms_fermi_velocity_1e5_m_per_s": 3.84, "resistivity_times_mean_free_path_1e-16_ohm_m2": 19.9, "lowest_plasma_frequency_eV": 2.38, "highest_plasma_frequency_eV": 3.53, "resistivity_times_mean_free_path_along_best_axis_1e-16_ohm_m2": 17.2, "resistivity_times_mean_free_path_along_worst_axis_1e-16_ohm_m2": 29.0}, "structure": {"cell": {"a": 5.479, "c": 25.862}, "sites": [["Sr", "3a", 0, 0, 0], ["Sr", "6c", 0, 0, 0.141], ["Pt", "3b", 0, 0, 0.5], ["Pt", "18h", 0.166, 0.834, 0.254], ["Cu", "6c", 0, 0, 0.333]], "relaxed_in": "r²SCAN", "starting_structure": "a calculated one from the Alexandria database"}, "ground_state": {"method": "r²SCAN", "program": "dft", "energy_above_hull_meV_per_atom": 2, "magnetic_order": "none"}, "notes_on_the_results": {"notes": ["The plasma frequency is 3.53 eV in the ab plane and 2.38 along c, with a root mean square of 3.19. On their own k-mesh, these sums have 0.49 states per eV and atom at the Fermi level.", "The resistivity times λ is 17.2 × 10⁻¹⁶ Ω m² in the ab plane and 29.0 along c, with a harmonic mean of 19.9."]}, "run_times": {"this_property": ["r²SCAN single point with band energies (12 atoms, 196 k-points, bands at 48 k-points): 24 s on 4 vCPUs (AMD EPYC).", "r²SCAN single point with band energies, 4 runs (12 atoms, 196 k-points): from 15 s (bands at 98 k-points) to 29 s (bands at 320 k-points) on 16 vCPUs (AMD EPYC), summing to 98 s.", "BoltzTraP2, band interpolation and Boltzmann transport, 3 runs (12 atoms, 7 bands): from 3 s (48 irreducible k-points) to 4 s (98 irreducible k-points) on 4 vCPUs (AMD EPYC), summing to 10 s.", "Together these used 28 vCPU-minutes."]}}